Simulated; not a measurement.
{"fragment": "CO", "formula": "CO", "covered_by": "Si*, 18 in the cell, or 15.4 a nm²", "face": "CoSi(100)", "about": "Part of a network of reactions for the thermal atomic layer deposition of CoSi on itself. The slab was cut from the crystal at rev-vdW-DF2's lattice (a = 4.419 Å), and is 7.5 Å thick, with its lowest 50% of atoms held and Co and Si outermost. In rev-vdW-DF2 it had the lowest surface energy, by only 1 to 3%, of 29 endings of 6 low-index faces that aren't polar, each in its smallest cell, at chemical potentials midway between those of the film's equilibria with its two neighbouring solids. In rev-vdW-DF2's tests of this slab with Cl, CO and an adatom, a finer k-mesh than the energies' moved an energy of adsorption by up to 0.008 eV (0.5%), a wider cell (where the site was the same) by 0.005 eV (0.3%), and more held layers by 0.01 eV (0.7%), where the percentages are of those energies' mean size. The clean slab has no moment in rev-vdW-DF2, but r²SCAN+rVV10 has a magnetic state that is 20 meV an atom lower, which isn't used.", "method": "Plane-wave PAW DFT in our DFT code. rev-vdW-DF2 made the structures and vibrations, from starts that learned potentials proposed, and r²SCAN+rVV10, optB88-vdW and RPBE are single points on those structures. optB88-vdW is close kin to rev-vdW-DF2, so their agreement shows little. RPBE has no dispersion, so it binds large fragments too weakly, to the slab and to each other. A star marks what is adsorbed. Energies are electronic, with no zero-point energy unless they say so. PET-MAD ran with D3 dispersion. The slab is Co48Si48, with its lowest 48 atoms held, in a cell of 1.17 nm² by 25 Å, with a dipole correction. Its k-mesh is 2×2 shifted for structures and 3×3 for energies, which are extrapolated from a Gaussian smearing of 0.2 eV. Each energy had a search for lower electronic states. rev-vdW-DF2's also tested for a magnet, and the other methods have spin only where it found one. In a bond or a structure the slab's atoms are marked (s) and the layer's (l), and z is from the slab's highest atom under the layer alone. Atoms count as bonded within 1.22 times the sum of their covalent radii plus 0.1 Å, and hollows of different stacking aren't told apart. Wavenumbers are with the slab held still, so by the reduced mass the stretch of a bond to one of its atoms is too low, by up to about half where that atom is much the lighter. The layer is held still too, so the stretch of a heavy atom's bond to one of its light atoms can be several times too low. The layer serves as the surface. Its atoms stay near their places in the lowest arrangement found in which all touch the slab, and none of the slab's moves by over about 1.8 Å. Each energy is taken against that layer alone. Whatever the equation names is added to the whole layer. Whether such a layer would form, or last at a process's temperature, isn't tested here.", "the_layer_alone_in_rev-vdW-DF2": {"copies_by_their_bonds": {"Si to 1 Co and 1 Si": 10, "Si to 1 Co and 2 Si": 2, "Si to 2 Co and 2 Si": 2, "Si to 2 Co and 3 Si": 2, "Si to 2 Co and 1 Si": 1, "Si to 1 Co": 1}, "contacts_of_bonding_length_between_copies": {"Si–Si": 27}}, "known_errors": ["Against 9 binding energies of H, O and small molecules on Ru, Rh and Ir, derived from measurements, the mean absolute error was 0.33 eV (29% of the mean size) in rev-vdW-DF2, 0.49 (43%) in r²SCAN+rVV10, 0.33 (29%) in optB88-vdW and 0.29 (25%) in RPBE. In rev-vdW-DF2, all of them were too strong. RPBE's error is mostly that of NH₃ and two alkanes, which it binds too weakly or not at all. In rev-vdW-DF2, 7 differences between them of over 0.2 eV (0.61 on average) were 25% off, and 100% had the right sign. So rev-vdW-DF2 missed our pass mark (0.2 eV and 25%, with differences under 50% off and 85% right in sign). Trends between faces are barely tested. No measured case had a halogen, a precursor or a large ligand, or was on Mo or a compound.", "That check is of clean faces. Among spectators only two values were checked, water's binding among O on Ru and CO's barrier to burning among O on Rh (with 0.44 of a layer, against the measured 0.5), and the mean absolute error was 0.18 eV (20% of the mean size) in rev-vdW-DF2, 0.33 (37%) in r²SCAN+rVV10, 0.18 (21%) in optB88-vdW and 0.27 (30%) in RPBE. These are too few for a pass.", "A lower arrangement may exist. A fragment that is no step's reactant has seldom had such a start.", "Of 161 random states and tops on covered faces, a search twice as long from another seed found one lower by over 0.1 eV for 29 (18%), by 1.12 eV at most, and only a higher one for 25. It found one for 1 of the 2 that had none.", "In 14 random cases with no spin in the narrower cells, VASP's r²SCAN+rVV10 gave the saddles' heights over their two ends within 0.008 eV of this program's on average (1.0% of their mean size), and 0.04 eV at worst."], "search": "The learned potential PET-MAD relaxed 40 starts, and then 16 changes to the lowest. Another learned potential relaxed the lowest again, with more starts. DFT relaxed 3 of the proposed structures.", "reaction": "CO(g) → CO*", "its_energy_eV": {"covered": {"rev-vdW-DF2": -0.9, "r²SCAN+rVV10": -0.93, "optB88-vdW": -0.85, "RPBE": -0.53, "range": "0.40 eV, 50% of their mean size (0.08 eV without RPBE)", "signs": "agree"}, "clean": {"rev-vdW-DF2": -2.08, "r²SCAN+rVV10": -2.26, "optB88-vdW": -2.04, "RPBE": -1.72}}, "rise_from_the_clean_face_eV": {"rev-vdW-DF2": 1.19, "r²SCAN+rVV10": 1.33, "optB88-vdW": 1.19, "RPBE": 1.19, "range": "0.14 eV, 11% of their mean size (0.14 eV without RPBE)", "signs": "agree"}, "in_rev-vdW-DF2": {"bonded": "C to 2 Si", "bonded_on_the_clean_face": "C to 1 Co", "bonds_to_the_slab_Å": {"C1–Si(l)": [1.95, 1.96]}, "own_bonds_Å": {"C1–O2": 1.2}, "bader_charge_e": -1.19, "bader_charges_e": {"C1": -0.13, "O2": -1.06}, "work_function_eV": {"the_layer_alone": 4.58, "with_it": 4.96}, "wavenumbers_cm-1": "59 185 345 411 510 1661", "structure_Å": "C1 0.00 0.00 3.19; O2 0.11 -0.11 4.38; Si(l) -0.83 -1.07 1.76; Si(l) 0.46 1.33 1.84"}, "run_times": ["a search for a fragment's layers with the learned potential PET-MAD (120 atoms): 4,148 s on 16 vCPUs (AMD EPYC).", "anneals by molecular dynamics, and relaxations with a learned potential, and not DFT (114 atoms): 152 s on one shared H100.", "relaxations with a learned potential, and not DFT, 2 runs (114 to 116 atoms): 2 to 7 s each on one shared H100.", "rev-vdW-DF2 relaxation of a slab in our DFT code, 8 runs (114 to 116 atoms): 94 to 194 s each on 16 vCPUs (AMD EPYC, Intel Xeon).", "rev-vdW-DF2 single point on a slab in our DFT code, with a search for lower electronic states, 4 runs (114 to 116 atoms): 40 to 974 s each on 16 vCPUs (AMD EPYC, Intel Xeon).", "a search for a fragment's poses with the learned potential PET-MAD (116 atoms): 541 s on 16 vCPUs (Intel Xeon).", "r²SCAN+rVV10 single point on a slab in our DFT code, with a search for lower electronic states, 2 runs (114 to 116 atoms): 186 to 251 s each on 16 vCPUs (AMD EPYC, Intel Xeon).", "optB88-vdW single point on a slab in our DFT code, with a search for lower electronic states, 2 runs (114 to 116 atoms): 126 to 145 s each on 16 vCPUs (Intel Xeon).", "RPBE single point on a slab in our DFT code, with a search for lower electronic states, 2 runs (114 to 116 atoms): 50 to 122 s each on 16 vCPUs (AMD EPYC, Intel Xeon).", "rev-vdW-DF2 force constants of an adsorbate by finite differences in our DFT code (116 atoms): 254 s on 16 vCPUs (AMD EPYC)."]}